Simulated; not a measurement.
{"formula": "Tl3Pu2ZrTe6", "space_group": "C2/m", "property": "refractive index and optical absorption", "method": {"name": "r²SCAN+rVV10 by independent particles, moved to HSE06's gap, without excitons, local fields, phonons or spin–orbit coupling", "program": "dft"}, "notes": ["Coordinates of k are in the reciprocal axes of the conventional cell.", "The remaining notes are on the crystal's structure and ground state.", "A partly filled 5f shell has several states in r²SCAN, and a calculation can end in one that is up to 0.1 eV per atom above the lowest, with another gap and another ranking of the magnetic orders. In our tests, r²SCAN's volumes for metals with moments on plutonium ran from 6% too small to 10% too large.", "The ground state's moments on plutonium are the spins alone, without the orbital moments that spin–orbit coupling brings. The real moments on plutonium, and their order, may be quite different, and in many such metals they vanish.", "r²SCAN+rVV10 can choose the wrong magnetic order, or give one to a crystal that really has none."], "caution": "Some of these results are doubtful; see the notes after them.", "values": {"refractive_index_at_589_nm": null, "onset_of_direct_absorption_at_1_per_μm_eV": null}, "structure": {"cell": {"a": 7.592, "b": 13.257, "c": 8.478, "beta": 107.7}, "sites": [["Tl", "2a", 0, 0, 0], ["Tl", "4g", 0, 0.3268, 0], ["Pu", "4h", 0, 0.1642, 0.5], ["Zr", "2d", 0, 0.5, 0.5], ["Te", "4i", 0.26, 0, 0.722], ["Te", "8j", 0.2279, 0.343, 0.714]], "relaxed_in": "r²SCAN+rVV10", "starting_structure": "a calculated one from the Alexandria database"}, "ground_state": {"method": "r²SCAN+rVV10", "program": "dft", "energy_above_hull_meV_per_atom": 12, "magnetic_order": "ferromagnetic", "kind_of_order_is_decided_in_this_method": false}, "notes_on_the_results": {"notes": ["The unshifted direct gap is under 0.15 eV. The dipoles grow as one over that gap, and a shift doesn't shrink them, so the absorption near the edge can be far too high. So none of the figures in these notes is given as a value.", "Optical spectrum by independent particles, in the DFT code with r²SCAN+rVV10, without excitons, local fields, phonons or spin–orbit coupling. Every transition is moved up by 0.49 eV, which makes the least direct gap 0.57 eV, as in HSE06. The band gap in HSE06 is 0.49 eV, and without phonons nothing is absorbed between the two.", "The transition across r²SCAN+rVV10's least direct gap, at a point near k = (0.61, 0.4, −0.34), is weak: its Kane energy 2|p|²/m is 0.05 eV, as a mean over polarisations. The first one at that point whose mean Kane energy is 1 eV or more lies 2.55 eV higher. But absorption is strong just above that gap, from transitions at other k-points, so this one doesn't describe the edge, which is given no Kane energy.", "Averaged over polarisations, absorption reaches 1 per μm (10⁴ cm⁻¹) at 0.57 eV, which is 0.07 eV above the band gap of 0.49 eV, and 10 per μm at 0.60 eV. At 589 nm (2.10 eV) it is 10 per μm.", "The polarisations' onsets lie close together: their spread, from where one reaches 1 per μm to where all do, is 0.02 eV.", "Up to 8 eV, the mean ε₂, smoothed by 0.1 eV, has peaks of 18 at 0.7 eV and 16 at 4.9 eV.", "With the ions held, the mean permittivity is 16.60 in the static limit, for a long-wave index of 4.07 and a birefringence of 1.713. At 589 nm the mean refractive index is 3.19 (2.86 at 44° from a, 3.00 at 44° from b and 3.69 perpendicular to the ab plane), with a birefringence of 0.838. That photon's energy lies above the direct gap, so the index there is the real part of a complex one, and can change fast with the wavelength. The mean index rises by 0.3561 from 656 to 486 nm, for an Abbe number of 6.2, which doesn't count, since the crystal absorbs at or near those wavelengths.", "Sunlight (AM1.5G) offers 66.8 mA/cm² above the band gap of 0.49 eV, of which a film 500 nm thick on a mirror, with no reflection at its front, absorbs 64.0 by direct transitions. With only the radiative loss of a perfect absorber with that gap, the film's efficiency would be 13.8%.", "The shift exceeds the gap that it corrects, so the strength of the absorption near the edge is uncertain. In a magnet one shift for all transitions is crude, and those within an ion's own shell, which colour many such crystals, are missing. Its magnetic order, with its orbitals, has less symmetry than the given structure, and so adds to any difference between polarisations. Domains, or warmth, would average that part out. With Tl and Pu, spin–orbit coupling could lower the edge by anything from almost nothing to about 1.2 eV, and no value from this spectrum is corrected for that. If p, d or f levels of Tl, Pu and Te form a band edge, spin–orbit coupling mixes them, which can brighten a weak or forbidden transition, though not one that parity forbids. r²SCAN+rVV10 misplaces the f levels of Pu, so the transitions from or to them are unreliable.", "The remaining notes are on the crystal's structure and ground state.", "The magnetic order is undecided, since an order that lay near or below parallel spins in rougher runs has no final run on this structure.", "A distortion to a lower symmetry strains the crystal by up to 1.1% and shifts atoms by up to 0.02 Å, which is averaged out in the structure that is given.", "In r²SCAN+rVV10, a gap as narrow as this crystal's is often half the real one, or less."], "on_the_method": {"known_error": "Our tests don't cover a spectrum that fails its checks."}}, "run_times": {"this_property": ["HSE06 single point with band energies, 4 runs (12 atoms, 3×3×3 k-mesh, spin-polarised): from 53 min to 2.6 h (both of those: bands at 12 k-points) on 16 vCPUs, summing to 5.6 h.", "PBEsol+U single point, 2 runs (12 atoms, 8 k-points, spin-polarised): 52 s to 11 min each on 4 vCPUs (Intel Xeon).", "PBEsol+U search for the lowest filling of the orbitals (12 atoms, 8 k-points, spin-polarised, light settings): 12 min on 4 vCPUs (Intel Xeon).", "r²SCAN+rVV10 single point with independent-particle optics, with its SCF unconverged, 2 runs (12 atoms, 252 k-points, spin-polarised): 9.9 min (1 k-point for the optics, 46 empty bands) and 12 min (99 empty bands) on 16 vCPUs (Intel Xeon).", "r²SCAN+rVV10 single point with independent-particle optics, 2 runs (12 atoms, 252 k-points, spin-polarised): 16 min (1 k-point for the optics, 46 empty bands) and 47 min (99 empty bands, k·p interpolation between the k-points) on 32 vCPUs (Intel Xeon).", "Together these used 131 vCPU-hours."]}}